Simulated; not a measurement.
{"formula": "K2WO4", "space_group": "C2/m", "property": "relaxed structure and ground state", "method": {"name": "PBE", "program": "VASP 6.6.1", "in_general": "The crystal is relaxed with density functional theory in VASP, a plane-wave PAW code, using PBE, a GGA functional, with spin. DFT starts from a learned potential's guess (PET-MAD or PET-OMat) where that lies near the starting structure, and from the starting structure too where the guess goes far. A few collinear magnetic orders are tried wherever a moment survives, and the relaxation keeps the starting symmetry unless such an order lowers it. All this is at 0 K, for perfectly ordered crystals, without zero-point energy, spin–orbit coupling, a Hubbard U or long-range dispersion forces. VASP gives the energies, forces and stresses, and our own optimiser moves the atoms and the cell, with the stress corrected for the finite cutoff."}, "values": {"volume_Å3_per_atom": 19.33, "density_g_per_cm3": 4.0, "formation_energy_eV_per_atom": -2.221, "band_gap_eV": 4.53, "least_direct_gap_eV": 4.69, "magnetic_order": "none"}, "structure": {"cell": {"a": 12.557, "b": 6.254, "c": 7.681, "beta": 116.2}, "sites": [["K", "4i", 0.0089, 0, 0.2332], ["K", "4i", 0.3444, 0, 0.2509], ["W", "4i", 0.3227, 0, 0.7709], ["O", "4i", 0.1657, 0, 0.6155], ["O", "4i", 0.4086, 0, 0.6356], ["O", "8j", 0.1433, 0.2653, 0.0792]], "relaxed_in": "PBE", "starting_structure": "a measured one from the Crystallography Open Database", "before_relaxation": {"space_group": "C2/m", "cell": {"a": 12.39, "b": 6.105, "c": 7.56, "beta": 115.96}, "sites": [["K", "4i", 0.01, 0, 0.235], ["K", "4i", 0.346, 0, 0.259], ["W", "4i", 0.3245, 0, 0.7725], ["O", "4i", 0.164, 0, 0.623], ["O", "4i", 0.416, 0, 0.649], ["O", "8j", 0.141, 0.261, 0.074]]}}, "measured": ["Measured at an unlisted temperature: a = 12.390 Å, b = 6.105 Å, c = 7.560 Å and β = 115.96° (Koster et al., Acta Crystallographica B 25, 1704, 1969; COD 2107025). The relaxed volume is 5.3% larger. In the measured cell, the relaxed fractional coordinates put every atom within 0.11 Å of its measured place."], "notes_on_the_results": {"notes": ["Relaxed K₂WO₄: space group C2/m, 14 atoms in the primitive cell, 19.33 Å³ per atom, 4.00 g/cm³", "Neighbours: K1 has 8 O at 2.72 to 3.31 Å. K2 has 8 O at 2.70 to 3.31 Å. W has 4 O at 1.80 Å [WO₄ tetrahedron]. O1 has 1 W at 1.80 Å and 4 K (1 at 2.72, 1 at 2.90 and 2 at 3.31 Å). O2 has 1 W at 1.80 Å and 4 K (1 at 2.70, 1 at 2.83 and 2 at 3.31 Å). O3 has 1 W at 1.80 Å and 4 K at 2.82 to 2.99 Å. The shortest K–K distance is 3.49 Å and K–W 3.58 Å.", "Formation energy: −2.221 eV per atom, from bcc K (space group Im-3m), bcc W (space group Im-3m) and O₂ molecules.", "Magnetism: no moments survive from a start with parallel spins.", "Band gap (PBE): 4.53 eV, indirect, from the zone-boundary point k = (1, 0, −0.5) to Γ. The least direct gap is 4.69 eV, at Γ. Here k is in the reciprocal axes of the conventional cell."]}, "run_times": {"this_calculation": ["VASP, PBE single point, 2 runs (14 atoms): 74 s (3×3×3 k-mesh, spin-polarised, light settings) and 83 s (72 k-points) on 16 vCPUs (AMD EPYC).", "The learned potential PET-OMat, finite-difference Hessian to precondition DFT's relaxation (14 atoms): 13 s on 4 vCPUs (Intel Xeon).", "VASP, PBE relaxation (14 atoms, 3×3×3 k-mesh, 4 steps): 3.2 min on 16 vCPUs (AMD EPYC).", "VASP, PBE single point with band energies (14 atoms, 36 k-points, bands at 99 k-points): 3.2 min on 16 vCPUs (AMD EPYC).", "Together these used 2.4 vCPU-hours."]}}